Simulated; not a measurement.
{"material": "amorphous Al₅₃Y₄₇ oxide", "nominal_atomic_percent": {"Al": 21.2, "O": 60.0, "Y": 18.8}, "how_its_cells_were_made": "The learned potential PET-MAD-S 1.6 cooled 6 melts of about 100 atoms (starting temperature 3400 to 4000 K) at 75 to 87 K/ps, with its pressure corrected to DFT's, to 45% of their starting temperature, and then to 300 K in a few ps. VASP, in r²SCAN+rVV10 without spin, then relaxed each glass's atoms and volume at 0 K. Springs kept the hot anions from pairing. So fast a quench leaves more disorder than a real glass has, and the composition may really crystallise or unmix.", "cell": "Number 3 of 6. One cell's values scatter about the glass's.", "atoms_in_the_cell": {"Al": 21, "O": 60, "Y": 19}, "structure": {"method": "A learned potential's quench, last relaxed in r²SCAN+rVV10 by our DFT code.", "cubic_cell_side_angstrom": 10.751, "positions_angstrom": {"Al": [[7.04, 0.51, 5.03], [3.84, 9.67, 0.57], [1.76, 6.24, 8.53], [5.35, 3.11, 4.59], [8.03, 4.69, 4.74], [7.17, 4.37, 2.05], [3.23, 3.89, 6.97], [4.04, 5.95, 4.89], [0.69, 0.05, 3.73], [5.38, 8.61, 5.68], [8.87, 0.19, 2.68], [7.37, 6.14, 10.11], [1.69, 2.45, 4.96], [6.44, 9.21, 3.13], [4.85, 1.87, 1.5], [1.55, 9.51, 9.32], [9.57, 2.02, 4.86], [7.05, 9.78, 7.61], [10.52, 9.51, 0.68], [7.02, 2.6, 0.17], [0.38, 6.52, 0.53]], "O": [[9.59, 5.64, 0.63], [4.15, 9.22, 6.78], [8.06, 7.76, 10.35], [9.78, 10.08, 3.93], [0.27, 10.71, 10.04], [8.52, 5.27, 3.04], [1.33, 3.89, 3.84], [8.37, 3.37, 0.95], [3.13, 8.37, 1.49], [5.81, 5.97, 9.25], [2.37, 7.95, 8.62], [8.85, 10.05, 1.16], [6.32, 8.67, 1.53], [0.32, 1.3, 5.35], [4.98, 9.21, 4.08], [0.87, 5.56, 9.83], [6.66, 3.94, 3.73], [8.49, 5.62, 8.81], [0.12, 7.36, 4.58], [8.52, 6.16, 5.75], [2.5, 6.69, 5.2], [9.26, 2.33, 8.46], [1.22, 5.76, 1.94], [9.42, 1.81, 3.1], [4.24, 4.26, 5.5], [6.7, 8.07, 7.76], [0.31, 8.27, 10.07], [7.18, 0.08, 3.33], [10.16, 9.05, 6.92], [6.92, 9.67, 5.83], [10.59, 7.92, 1.64], [6.64, 3.3, 9.38], [4.96, 8.84, 10.19], [1.6, 3.66, 6.42], [2.84, 10.46, 10.11], [6.03, 0.34, 8.12], [7.01, 3.95, 6.18], [0.72, 10.35, 1.93], [9.55, 3.76, 4.93], [3.05, 1.53, 5.73], [5.72, 1.54, 5.38], [1.9, 9.64, 4.4], [3.25, 5.38, 8.04], [1.82, 1.41, 3.3], [8.4, 1.19, 5.89], [7.54, 8.0, 3.7], [3.47, 2.61, 0.57], [5.28, 6.84, 5.83], [0.51, 3.05, 0.66], [6.31, 1.06, 0.54], [1.63, 10.38, 7.73], [5.81, 3.45, 1.19], [4.0, 2.76, 8.08], [8.44, 10.0, 8.64], [3.62, 5.47, 0.4], [6.83, 5.84, 1.04], [4.08, 0.23, 1.73], [4.12, 5.88, 3.14], [4.43, 2.44, 3.2], [0.5, 6.56, 7.35]], "Y": [[2.87, 4.27, 2.11], [9.09, 8.31, 5.14], [10.23, 0.44, 7.82], [4.54, 7.63, 8.46], [7.03, 9.81, 10.53], [8.46, 7.26, 1.84], [1.58, 8.5, 6.32], [10.26, 3.97, 2.37], [7.19, 2.29, 7.58], [9.91, 3.98, 9.87], [6.91, 5.83, 7.18], [4.8, 6.94, 1.35], [3.69, 0.36, 3.98], [3.73, 0.61, 7.61], [1.67, 7.72, 3.05], [9.5, 7.71, 8.59], [1.69, 1.22, 0.79], [0.41, 5.35, 5.49], [4.52, 4.07, 9.82]]}}, "density": {"method": "The volume that VASP's r²SCAN+rVV10 gave after the learned potential's quench.", "known_error": "It was 4% from the measured density (root mean square) in 45 oxide glasses and dense films.", "g_per_cm3": 4.3}, "thermal_conductivity": {"method": "Calculated by the harmonic theory of Allen and Feldman, in r²SCAN+rVV10 without spin, by our plane-wave PAW DFT code. That relaxed the cell's atoms again at its volume, to 0.003 eV/Å, and found its force constants by perturbation theory, at 500 eV and Γ. They were interpolated to 4×4×4 wavevectors, with the long-ranged forces of the Born charges. A mode's diffusivity sums its couplings to the others by the heat flux, and we gave that sum's delta function a Gaussian's standard deviation of 1.3 meV, which is four spacings of the lower half of the modes. The modes have Bose–Einstein statistics, and the structure is frozen at every temperature. Anharmonicity, the long free paths of sound waves, any electrons' heat and a film's interfaces are left out.", "known_error": "It usually reads low, and it failed its check on films. For about 55 bulk oxide glasses at room temperature, it gave a median 0.8 of the measured value, and 0.65 to 1.1 for eight in ten. About a quarter of those were measured as diffusivities, which we multiplied by our own heat capacities. For 19 oxide and nitride films the median was 0.8 too, but that range was 0.5 to 1.6, and it predicted the changes between one laboratory's films no better than assuming none. In–Zn and In–Ga–Zn oxides read 0.45 to 0.75, and no oxide of Hf or Zr could be checked. Other temperatures are nearly unchecked, and the cold values can be much lower still, as Si₃N₄'s was at 100 K.", "at_300_k_w_per_m_k": 0.985, "along_x_y_and_z_at_300_k_w_per_m_k": [0.932, 1.01, 1.01], "by_temperature_w_per_m_k": {"100 K": 0.465, "150 K": 0.664, "200 K": 0.808, "250 K": 0.911, "300 K": 0.985, "400 K": 1.08, "500 K": 1.13, "600 K": 1.16}}, "dielectric_response": {"method": "Perturbation theory in r²SCAN+rVV10 by our DFT code, on a shifted 2×2×2 mesh, with the ions' part from the harmonic modes at Γ. One soft mode can dominate that part in a cell.", "known_error": "These weren't themselves checked against measurements. In 356 oxide cells both constants were a median 2% above those of a method in VASP, whose static constant erred by about 25% against measured oxides. That one was 1.6 to 1.8 times too high for five of nine films with much La or Zr, and only 0.4 to 0.6 of the four highest measured constants, those of Nb₂O₅, SrTa₂O₆, LaLuO₃ and a bismuth borate.", "electronic_dielectric_constant": 3.39, "static_dielectric_constant": 15.1, "mean_born_charges_e": {"Al": 2.72, "O": -2.12, "Y": 3.68}}, "run_times": ["r²SCAN+rVV10 relaxation, perturbation theory with a field and Allen–Feldman sums in our DFT code (100 atoms): 398 s on 16 vCPUs (AMD EPYC)."]}